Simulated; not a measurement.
{"material": "amorphous Ta₀.₆Zn₀.₄O₁.₉ on InAs", "family": "amorphous insulators on silicon, germanium and other cubic channels", "design": {"channel": "InAs", "host": "Ta", "guest": "Zn", "share": 0.4, "nitrogen": 0}, "what": "one cell of amorphous Ta₀.₆Zn₀.₄O₁.₉", "formula": "Ta22Zn15O70", "method": "Quenched from the melt with the learned potential PET-MAD, which also gave the vibrations, and relaxed with its cell in r²SCAN (our DFT code). The gap with vibrations is from one snapshot, so its difference from the gap at rest is noisy. A gap is at Γ. It passes over one filled level for every 20 anions, and up to as many empty ones that are spread over fewer than ten atoms. The optical permittivity is from r²SCAN in VASP.", "check_against_measurements": {"summary": "This method failed its check, against internal photoemission from one group on 12 channels and photoemission from seven groups on silicon. Between channels, a change in the insulator's conduction edge over the channel's valence edge was 0.68 eV off (root mean square), where 0.5 was allowed and predicting no change gives 0.70. A change of insulator was 0.69 eV off for electrons, against 0.64, and 0.87 for holes, against 0.92. Without silica, both were about twice as far off as predicting no change. Against internal photoemission, the conduction edges of insulators other than silica lay 0.5 eV too low on silicon, on average, and 0.5 eV too high on germanium. Barriers for holes were 0.7 eV too high on average, and Al₂O₃'s and HfO₂'s on silicon 0.9 to 2.3 eV too high. Nine of the alloy channels weren't compared, SiGe among them. The channel's gap, which the barrier for electrons subtracts, is unchecked, as are the density, the permittivity and the bonds.", "properties": {}}, "caveats": ["By our own rule, a cell is partly crystallised if its cations' strongest Bragg peak is over half a perfect crystal's. Glassy ones have 0.15 to 0.4 of it, and some lie between.", "The hybrid's gaps of these glasses can miss those of real films by about 2 eV either way. Silica's is 9.9 eV against a measured 8.9 (Afanas'ev and Stesmans, 2000)."], "quench_ps": 14.1, "partly_crystallised": false, "density_g_cm3": 6.329, "optical_permittivity_zz": 3.626, "gap_ev": {"r2scan": 3.931, "hse06": 5.087, "dielectric_dependent_pbe0": 6.103, "dielectric_dependent_pbe0_with_vibrations": 5.975}, "cations": {"Ta": {"anions_around": 5.364, "median_bond_angstrom": 1.933}, "Zn": {"anions_around": 4.2, "median_bond_angstrom": 1.993}}, "largest_force_left_ev_angstrom": 0.031, "structure_from_learned_potential": {"lattice_angstrom": [[11.678, 0.0, 0.0], [0.0, 11.678, 0.0], [0.0, 0.0, 11.678]], "sites_fractional": [["Ta", 0.7826, 0.8669, 0.9463], ["O", 0.716, 0.3184, 0.4403], ["O", 0.969, 0.3169, 0.9824], ["Ta", 0.3276, 0.194, 0.264], ["O", 0.4903, 0.128, 0.8664], ["O", 0.0206, 0.108, 0.7083], ["O", 0.122, 0.312, 0.612], ["Zn", 0.8508, 0.9276, 0.2294], ["O", 0.4061, 0.6577, 0.5955], ["O", 0.8878, 0.9164, 0.8417], ["O", 0.2247, 0.2414, 0.0027], ["O", 0.4623, 0.9943, 0.6338], ["O", 0.7369, 0.6959, 0.2113], ["O", 0.3493, 0.1395, 0.4088], ["Zn", 0.7589, 0.5635, 0.9822], ["Ta", 0.5026, 0.7613, 0.9099], ["Zn", 0.4612, 0.0796, 0.4983], ["O", 0.1553, 0.95, 0.0566], ["Ta", 0.7539, 0.4064, 0.7052], ["Zn", 0.0902, 0.2898, 0.107], ["O", 0.8613, 0.1187, 0.4058], ["Ta", 0.7414, 0.1794, 0.5031], ["Ta", 0.1431, 0.1297, 0.6168], ["O", 0.1604, 0.7293, 0.5702], ["O", 0.5977, 0.7834, 0.5794], ["O", 0.3737, 0.3846, 0.8133], ["O", 0.7903, 0.8774, 0.3778], ["Zn", 0.5294, 0.4608, 0.8765], ["O", 0.2732, 0.0102, 0.8714], ["O", 0.6194, 0.2413, 0.062], ["O", 0.0175, 0.9257, 0.4943], ["O", 0.2003, 0.433, 0.1063], ["Ta", 0.6243, 0.1976, 0.9057], ["Ta", 0.9804, 0.4209, 0.8693], ["O", 0.8635, 0.7575, 0.5703], ["Zn", 0.7635, 0.7092, 0.4351], ["O", 0.9561, 0.2646, 0.2073], ["O", 0.8183, 0.472, 0.8497], ["O", 0.2898, 0.6218, 0.3967], ["Zn", 0.2728, 0.087, 0.0219], ["Ta", 0.2594, 0.5999, 0.5587], ["O", 0.5522, 0.7195, 0.0668], ["Ta", 0.0038, 0.1682, 0.3329], ["Ta", 0.14, 0.6322, 0.8411], ["Zn", 0.5717, 0.6094, 0.5618], ["Zn", 0.8711, 0.062, 0.7637], ["O", 0.6321, 0.4941, 0.6587], ["Ta", 0.5655, 0.3819, 0.1415], ["O", 0.8121, 0.715, 0.9708], ["O", 0.2323, 0.5569, 0.7226], ["Zn", 0.8469, 0.3684, 0.1639], ["Ta", 0.1775, 0.5987, 0.0998], ["Ta", 0.2588, 0.3684, 0.6974], ["O", 0.6276, 0.4767, 0.0211], ["Ta", 0.3235, 0.7593, 0.325], ["O", 0.8032, 0.0289, 0.6072], ["O", 0.6126, 0.1036, 0.4634], ["O", 0.9685, 0.3185, 0.4319], ["O", 0.3602, 0.8111, 0.9853], ["O", 0.865, 0.5214, 0.1096], ["O", 0.6349, 0.61, 0.4039], ["O", 0.9409, 0.3563, 0.7191], ["O", 0.7496, 0.1134, 0.8672], ["O", 0.4305, 0.3861, 0.0226], ["O", 0.6322, 0.3372, 0.8237], ["O", 0.4428, 0.3034, 0.2331], ["O", 0.6273, 0.8612, 0.887], ["O", 0.0109, 0.5957, 0.754], ["O", 0.1664, 0.2214, 0.2538], ["Zn", 0.0885, 0.9003, 0.2001], ["O", 0.2903, 0.6792, 0.1793], ["O", 0.4222, 0.8148, 0.7712], ["Zn", 0.7282, 0.4691, 0.3863], ["O", 0.1497, 0.383, 0.8315], ["O", 0.8403, 0.4762, 0.5766], ["O", 0.2863, 0.204, 0.6906], ["O", 0.1371, 0.7266, 0.0007], ["O", 0.9949, 0.0292, 0.253], ["O", 0.0475, 0.5429, 0.9591], ["O", 0.6999, 0.3921, 0.2299], ["O", 0.1028, 0.136, 0.4608], ["O", 0.7889, 0.9448, 0.083], ["O", 0.5118, 0.5282, 0.216], ["O", 0.7484, 0.2519, 0.6532], ["O", 0.4822, 0.7807, 0.287], ["Ta", 0.9, 0.641, 0.2147], ["Ta", 0.5786, 0.671, 0.2166], ["O", 0.224, 0.9945, 0.6173], ["O", 0.0624, 0.5942, 0.2078], ["O", 0.2649, 0.5588, 0.9446], ["O", 0.9561, 0.7935, 0.2058], ["Ta", 0.2853, 0.3869, 0.9637], ["O", 0.3606, 0.8409, 0.4726], ["Ta", 0.2227, 0.8705, 0.9343], ["Ta", 0.8669, 0.9118, 0.5154], ["Zn", 0.1784, 0.8845, 0.5033], ["Ta", 0.4541, 0.8314, 0.6132], ["O", 0.8693, 0.5864, 0.3607], ["O", 0.5268, 0.6208, 0.8511], ["O", 0.3533, 0.0792, 0.1619], ["O", 0.3113, 0.4366, 0.5621], ["Ta", 0.9903, 0.4053, 0.5586], ["O", 0.0847, 0.5301, 0.5283], ["O", 0.1659, 0.7879, 0.8015], ["Zn", 0.3799, 0.0712, 0.7581], ["Zn", 0.0017, 0.6743, 0.6036], ["O", 0.1997, 0.859, 0.3174]]}, "structure_after_r2scan": {"lattice_angstrom": [[11.591, -0.18, -0.067], [-0.18, 11.634, -0.071], [-0.067, -0.071, 11.836]], "sites_fractional": [["Ta", 0.7876, 0.8724, 0.9536], ["O", 0.7229, 0.3136, 0.4266], ["O", 0.9434, 0.3247, 0.9888], ["Ta", 0.3344, 0.1865, 0.2599], ["O", 0.4822, 0.1192, 0.8494], ["O", 0.017, 0.1095, 0.7102], ["O", 0.108, 0.3078, 0.6197], ["Zn", 0.853, 0.9288, 0.2324], ["O", 0.411, 0.6524, 0.5918], ["O", 0.8941, 0.921, 0.8508], ["O", 0.2076, 0.2419, 0.9995], ["O", 0.4789, 0.9874, 0.6289], ["O", 0.7363, 0.7051, 0.2128], ["O", 0.3585, 0.1131, 0.3921], ["Zn", 0.7534, 0.5696, 0.9814], ["Ta", 0.5039, 0.7604, 0.9132], ["Zn", 0.4662, 0.0565, 0.4875], ["O", 0.1571, 0.9507, 0.062], ["Ta", 0.7439, 0.4063, 0.7037], ["Zn", 0.0893, 0.288, 0.1113], ["O", 0.8763, 0.1079, 0.4222], ["Ta", 0.7436, 0.1789, 0.4964], ["Ta", 0.1352, 0.1222, 0.6121], ["O", 0.164, 0.7302, 0.5745], ["O", 0.6124, 0.7759, 0.5761], ["O", 0.3651, 0.3841, 0.8181], ["O", 0.8037, 0.8814, 0.3808], ["Zn", 0.5236, 0.4566, 0.8754], ["O", 0.2649, 0.0093, 0.8688], ["O", 0.6068, 0.2348, 0.0494], ["O", 0.0411, 0.9642, 0.5263], ["O", 0.1928, 0.4347, 0.1054], ["Ta", 0.616, 0.1907, 0.8955], ["Ta", 0.9683, 0.4218, 0.8709], ["O", 0.883, 0.7752, 0.5614], ["Zn", 0.7663, 0.7174, 0.4395], ["O", 0.9604, 0.2711, 0.2134], ["O", 0.8104, 0.4787, 0.8467], ["O", 0.2819, 0.6214, 0.4003], ["Zn", 0.2697, 0.0938, 0.0121], ["Ta", 0.2579, 0.598, 0.5606], ["O", 0.5471, 0.7188, 0.0709], ["Ta", 0.0132, 0.1763, 0.3352], ["Ta", 0.1397, 0.6294, 0.8427], ["Zn", 0.5732, 0.6019, 0.5511], ["Zn", 0.8682, 0.06, 0.7669], ["O", 0.6242, 0.4921, 0.6553], ["Ta", 0.5684, 0.3751, 0.1364], ["O", 0.8155, 0.7211, 0.9788], ["O", 0.2333, 0.5595, 0.7251], ["Zn", 0.8525, 0.3648, 0.1387], ["Ta", 0.1732, 0.6002, 0.1012], ["Ta", 0.2476, 0.3672, 0.7001], ["O", 0.6255, 0.4701, 0.0157], ["Ta", 0.3217, 0.7584, 0.3297], ["O", 0.7996, 0.0256, 0.61], ["O", 0.6185, 0.0952, 0.4508], ["O", 0.9627, 0.3164, 0.4378], ["O", 0.3615, 0.816, 0.9804], ["O", 0.8584, 0.5287, 0.1092], ["O", 0.6394, 0.6072, 0.3998], ["O", 0.9265, 0.3547, 0.7219], ["O", 0.7447, 0.111, 0.8636], ["O", 0.4208, 0.3818, 0.0288], ["O", 0.6254, 0.3331, 0.819], ["O", 0.451, 0.2991, 0.2366], ["O", 0.6307, 0.863, 0.8962], ["O", 0.0083, 0.5914, 0.7541], ["O", 0.1732, 0.2204, 0.2523], ["Zn", 0.0951, 0.9065, 0.2059], ["O", 0.2892, 0.6811, 0.1834], ["O", 0.4343, 0.8088, 0.7681], ["Zn", 0.7331, 0.4669, 0.3736], ["O", 0.1385, 0.387, 0.8334], ["O", 0.8343, 0.4765, 0.5786], ["O", 0.2762, 0.2065, 0.6894], ["O", 0.1361, 0.7258, 0.002], ["O", 0.0006, 0.0332, 0.2615], ["O", 0.0418, 0.5436, 0.9591], ["O", 0.7075, 0.3824, 0.2182], ["O", 0.1219, 0.157, 0.4556], ["O", 0.7953, 0.9533, 0.0878], ["O", 0.5196, 0.5229, 0.211], ["O", 0.7339, 0.2524, 0.6435], ["O", 0.4825, 0.7765, 0.2937], ["Ta", 0.8975, 0.6463, 0.2153], ["Ta", 0.5779, 0.6714, 0.2183], ["O", 0.2407, 0.0022, 0.6254], ["O", 0.0592, 0.5959, 0.2071], ["O", 0.2623, 0.5592, 0.9481], ["O", 0.9606, 0.7983, 0.2066], ["Ta", 0.2781, 0.3878, 0.965], ["O", 0.3678, 0.8391, 0.478], ["Ta", 0.2194, 0.8715, 0.9391], ["Ta", 0.8834, 0.9335, 0.5139], ["Zn", 0.1926, 0.8847, 0.5136], ["Ta", 0.47, 0.8245, 0.6137], ["O", 0.868, 0.5915, 0.3592], ["O", 0.5304, 0.6186, 0.858], ["O", 0.3568, 0.0834, 0.1472], ["O", 0.3002, 0.4343, 0.5655], ["Ta", 0.9827, 0.4047, 0.5646], ["O", 0.0817, 0.5289, 0.5358], ["O", 0.1635, 0.7855, 0.8054], ["Zn", 0.3677, 0.0573, 0.7416], ["Zn", 0.0032, 0.6791, 0.6108], ["O", 0.2009, 0.8602, 0.3265]]}, "run_times": ["r²SCAN and HSE06 on the channel's crystal in our DFT code (8 atoms): 52 s on 16 vCPUs (AMD EPYC).", "melt, quench and vibrations of the glass with PET-MAD, 6 runs (107 atoms): 2,468 to 2,674 s each on 4 vCPUs (AMD EPYC).", "r²SCAN relaxation of the glass in our DFT code, 6 runs (107 atoms): 416 to 2,277 s each on 16 vCPUs (AMD EPYC, Intel Xeon).", "levels of the glass in our DFT code, once with HSE06 and twice with dielectric-dependent PBE0, 6 runs (107 atoms): 409 to 850 s each on 16 vCPUs (Intel Xeon).", "melt and quench of the insulator on the channel with PET-MAD, 10 runs (265 atoms): 716 to 1,541 s each on 16 vCPUs (AMD EPYC, Intel Xeon).", "r²SCAN relaxation of the stack in our DFT code, 10 runs (265 atoms): 433 to 1,535 s each on 16 vCPUs (AMD EPYC, Intel Xeon)."]}